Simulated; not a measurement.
{"material": "amorphous SiO₂/largely crystalline HfO₂ with an oxide layer of Nb, at 3.6×10¹⁴ cations/cm²", "family": "thinner and thicker dipole layers between amorphous silica and largely crystalline hafnia", "design": {"dopant": "Nb", "codopant": null, "share": 50, "cations": 4}, "added_cations_1e14_per_cm2": {"Nb": 3.63}, "method": "Learned potentials made this structure. NEP89 quenched the two films, and PET-MAD relaxed them, and then, with every mass set to 25 u, melted the middle of the stack at 5000 K, held it at 3200 K for 4.5 ps, cooled it to 1400 K in 9 ps and then to 100 K, and relaxed it. r²SCAN at 500 eV (PAW, Γ point, dipole correction) then relaxed it for up to 12 steps, towards 0.12 eV/Å. Atoms tagged 0 stayed where the potentials put them, and those tagged 2 moved as one body. The undoped stacks' and crystalline oxides' values were calculated beforehand in the DFT code, with the same PAW files. A threshold shift is the vacuum step of a blank, which is the same stack with a layer of HfO₂, less this stack's. The blank's layer has as many cations as this one. What HSE06 adds to the blank is taken from a blank with eight. No cell was tested for whether bonds still join the silica to the hafnia.", "check_against_measurements": "At this dose the method failed its check. With La, Al and Y, mean shifts from the blank were 0.165 V off, where predicting no shift gives 0.166, though the three came out in the measured order. From the stack with no layer, which wasn't the check's zero, they were 0.05 V off. The measured values were interpolated or scaled from other doses, and the other elements and quantities are unchecked at this one. No measured shift was compared for Nb.", "limits": "There is no silicon channel, gate metal or fixed charge, and the layer was put at the interface by hand. The potentials have no explicit long-range electrostatics. PET-MAD's energies favour large dipoles more than r²SCAN's do, so it probably exaggerates differences between layers. The slab's free faces can set its gap. The melt's height is fixed by an assumed volume for each oxide, which the added thickness mostly repeats.", "note": "This is one small glass. Its step scatters from glass to glass by 0.6 to 1.2 V, depending on the layer, so only the mean of many is a prediction. A state's shares are as the DFT code divides it among the atoms, and another division would give other shares.", "zero_of_the_shifts": "The blank only adds HfO₂ to HfO₂, which should shift nothing, yet its vacuum step lies 0.21 ± 0.05 V from that of the stack with no layer, for an unknown cause. So the zero of these shifts is unsure by about that much, and those from the blank were mostly more negative than the measured ones.", "threshold_shift_of_all_cells_V": {"mean": -0.245, "standard_error": 0.067, "cells": 128, "mean_from_the_stack_with_no_layer": -0.032}, "r2SCAN": {"vacuum_step_hafnia_less_silica_eV": -1.605, "slab_gap_eV": 3.027, "highest_filled_state_shares": {"Si": 0.0, "O": 0.94, "Hf": 0.05, "Nb": 0.0}, "lowest_empty_state_shares": {"Si": 0.01, "O": 0.33, "Hf": 0.04, "Nb": 0.62}, "threshold_shift_V": -0.215, "largest_force_left_eV_per_angstrom": 0.115, "dopants": {"Nb": {"effective_coordination_number": 4.41, "oxygen_bond_angstrom": 1.91, "share_of_its_oxygens_on_Si": 0.41, "share_of_its_oxygens_on_Hf": 0.41}}, "Si_O_Si_bridges": 44, "oxygens_on_one_Si": 8, "O_O_bonds": 0}, "structure_from_the_learned_potentials": {"cell_angstrom": [10.5, 10.5, 28.0], "elements": "Si Si Si O O O O O Si O O O O O O O O O Si O Si O O O Si O O O O O Si O Si O O Si Si O Si Si Si O O O Si O O O Si O O Si O Si Si O O O O O O O O Si O O O Si Si O Si Si Hf O O Hf Hf O Hf O O O O O O Hf O Hf O Hf Hf O O Hf Hf O O O O Hf O O Hf O O O O Hf Hf Hf O Hf O O O O O Hf O O O O O Hf O Hf Hf O Hf O O O Hf O Hf O O O O O Hf O O O O O O O Nb O O Nb O Nb O O O Nb", "tags": "10100011001001011011010010101011010110001111011001101101000110010101100012212221222112122222121212221112112111221111212111212122111122222121112111111111111111", "positions_angstrom": [[6.204, 7.346, 10.738], [5.356, 6.507, 5.726], [5.324, 2.146, 8.954], [4.18, 5.397, 5.565], [1.628, 4.806, 5.494], [1.114, 8.47, 7.66], [4.862, 3.662, 9.197], [0.976, 4.951, 13.236], [8.049, 5.33, 5.938], [6.78, 2.412, 8.391], [9.728, 1.249, 12.192], [6.089, 2.103, 5.874], [2.906, 4.525, 7.789], [1.528, 2.252, 12.772], [0.042, 10.028, 5.861], [9.98, 3.766, 11.466], [5.876, 7.58, 12.312], [6.75, 5.894, 5.133], [2.686, 5.639, 9.026], [5.275, 1.464, 12.925], [1.043, 8.726, 6.068], [5.35, 8.172, 9.66], [2.514, 9.02, 5.509], [9.442, 9.755, 8.194], [0.324, 1.888, 9.288], [4.476, 9.098, 7.412], [1.24, 7.477, 12.832], [7.927, 3.803, 6.446], [1.278, 10.072, 12.535], [8.487, 1.21, 6.643], [0.126, 4.51, 10.128], [1.168, 1.073, 10.406], [0.017, 8.71, 8.818], [10.27, 6.766, 15.072], [3.513, 2.834, 5.852], [0.828, 1.016, 12.004], [9.035, 2.415, 11.306], [0.571, 7.324, 5.408], [4.574, 1.642, 6.225], [4.758, 7.742, 8.246], [1.562, 3.519, 13.742], [9.254, 1.948, 9.757], [5.432, 1.423, 10.389], [5.238, 3.753, 11.75], [0.358, 5.767, 5.846], [0.92, 3.37, 9.314], [0.701, 8.844, 10.322], [5.62, 6.753, 7.309], [9.351, 6.058, 8.372], [1.218, 5.715, 9.847], [9.187, 4.927, 9.481], [4.083, 9.208, 5.831], [6.163, 5.775, 10.315], [1.075, 6.393, 14.044], [9.804, 0.37, 7.065], [9.59, 7.438, 9.08], [4.896, 7.964, 5.107], [0.142, 5.61, 7.467], [4.504, 1.344, 7.83], [7.38, 9.498, 13.919], [3.565, 5.397, 10.388], [0.369, 1.413, 7.77], [4.37, 0.25, 5.408], [4.989, 4.669, 10.443], [9.456, 5.36, 5.111], [6.538, 6.434, 19.071], [3.315, 7.041, 8.412], [0.584, 8.709, 11.965], [5.899, 2.265, 11.699], [8.207, 6.273, 7.258], [3.06, 4.377, 6.166], [7.349, 2.369, 6.855], [6.702, 7.795, 17.408], [9.991, 5.213, 22.837], [6.494, 8.02, 22.892], [8.304, 0.002, 18.754], [1.244, 9.171, 22.461], [9.993, 10.463, 22.838], [8.241, 3.92, 22.466], [4.578, 3.208, 18.655], [1.243, 7.701, 21.071], [1.241, 5.177, 20.879], [2.991, 5.213, 22.832], [3.182, 3.592, 14.108], [0.804, 1.187, 17.144], [2.993, 1.337, 21.362], [2.17, 3.865, 17.545], [8.244, 9.17, 22.466], [6.489, 2.77, 22.893], [6.492, 1.334, 21.368], [1.242, 3.921, 22.461], [8.24, 2.449, 21.079], [8.144, 1.427, 17.236], [2.993, 6.587, 21.363], [8.35, 5.094, 18.745], [4.751, 10.426, 20.88], [9.954, 9.126, 18.742], [2.993, 8.023, 22.888], [4.748, 5.177, 20.881], [4.743, 3.921, 22.463], [2.958, 0.914, 19.282], [3.027, 6.144, 19.199], [1.249, 10.492, 18.664], [8.243, 7.7, 21.077], [2.893, 8.916, 18.958], [8.233, 6.366, 13.352], [8.242, 5.174, 20.882], [2.911, 7.589, 17.503], [7.847, 0.315, 15.372], [1.104, 4.998, 18.816], [4.745, 7.701, 21.074], [9.99, 1.335, 21.365], [3.365, 0.674, 14.896], [8.607, 4.16, 15.548], [1.014, 3.424, 15.28], [4.542, 3.304, 16.087], [8.242, 10.425, 20.883], [5.978, 2.238, 17.534], [6.492, 5.211, 22.84], [9.983, 1.073, 19.332], [9.918, 3.922, 18.185], [6.721, 6.661, 15.627], [1.241, 10.426, 20.879], [10.05, 2.45, 16.453], [9.996, 8.022, 22.889], [4.623, 10.048, 18.816], [4.746, 9.171, 22.463], [1.24, 2.45, 21.072], [10.237, 7.792, 17.353], [4.789, 8.342, 17.27], [6.634, 9.202, 18.87], [10.025, 6.366, 19.259], [6.494, 6.584, 21.366], [4.743, 2.451, 21.073], [9.992, 6.586, 21.364], [6.493, 10.461, 22.842], [2.994, 10.463, 22.831], [9.411, 1.319, 14.956], [2.99, 2.773, 22.887], [7.499, 2.506, 11.74], [4.887, 5.039, 18.758], [8.57, 6.504, 17.224], [9.993, 2.772, 22.89], [1.383, 8.868, 16.936], [8.173, 9.206, 16.743], [7.69, 8.001, 10.788], [6.29, 1.584, 15.399], [6.808, 4.15, 17.981], [7.754, 8.105, 12.726], [6.551, 1.236, 19.258], [2.361, 6.139, 15.036], [4.483, 1.916, 14.598], [1.193, 6.373, 17.402], [3.008, 4.462, 16.018], [4.825, 0.655, 17.279], [4.086, 5.749, 16.958], [9.538, 8.695, 12.417], [8.376, 5.899, 15.194]]}, "structure_after_r2SCAN": {"cell_angstrom": [10.5, 10.5, 28.0], "elements": "Si Si Si O O O O O Si O O O O O O O O O Si O Si O O O Si O O O O O Si O Si O O Si Si O Si Si Si O O O Si O O O Si O O Si O Si Si O O O O O O O O Si O O O Si Si O Si Si Hf O O Hf Hf O Hf O O O O O O Hf O Hf O Hf Hf O O Hf Hf O O O O Hf O O Hf O O O O Hf Hf Hf O Hf O O O O O Hf O O O O O Hf O Hf Hf O Hf O O O Hf O Hf O O O O O Hf O O O O O O O Nb O O Nb O Nb O O O Nb", "tags": "10100011001001011011010010101011010110001111011001101101000110010101100012212221222112122222121212221112112111221111212111212122111122222121112111111111111111", "positions_angstrom": [[6.276, 7.357, 10.764], [5.356, 6.507, 5.726], [5.329, 2.142, 8.961], [4.18, 5.397, 5.565], [1.628, 4.806, 5.494], [1.114, 8.47, 7.66], [4.88, 3.663, 9.202], [1.4, 4.877, 13.187], [8.049, 5.33, 5.938], [6.78, 2.412, 8.391], [9.87, 1.31, 12.263], [6.089, 2.103, 5.874], [2.906, 4.525, 7.789], [1.774, 2.198, 12.785], [0.042, 10.028, 5.861], [10.067, 3.802, 11.485], [6.013, 7.562, 12.366], [6.75, 5.894, 5.133], [2.716, 5.636, 9.03], [5.486, 1.452, 12.966], [1.043, 8.726, 6.068], [5.38, 8.137, 9.672], [2.514, 9.02, 5.509], [9.442, 9.755, 8.194], [0.373, 1.877, 9.297], [4.476, 9.098, 7.412], [1.54, 7.449, 12.759], [7.927, 3.803, 6.446], [1.367, 10.047, 12.521], [8.487, 1.21, 6.643], [0.168, 4.514, 10.117], [1.24, 1.079, 10.412], [0.017, 8.71, 8.818], [10.703, 6.7, 15.009], [3.513, 2.834, 5.852], [0.96, 1.018, 12.027], [9.139, 2.438, 11.353], [0.571, 7.324, 5.408], [4.574, 1.642, 6.225], [4.758, 7.742, 8.246], [1.949, 3.45, 13.762], [9.323, 1.93, 9.814], [5.489, 1.433, 10.403], [5.299, 3.743, 11.744], [0.358, 5.767, 5.846], [0.954, 3.365, 9.304], [0.769, 8.833, 10.291], [5.62, 6.753, 7.309], [9.351, 6.058, 8.372], [1.254, 5.717, 9.853], [9.219, 4.919, 9.479], [4.083, 9.208, 5.831], [6.212, 5.777, 10.349], [1.481, 6.335, 13.959], [9.804, 0.37, 7.065], [9.599, 7.435, 9.083], [4.896, 7.964, 5.107], [0.142, 5.61, 7.467], [4.504, 1.344, 7.83], [7.719, 9.437, 14.009], [3.61, 5.398, 10.386], [0.369, 1.413, 7.77], [4.37, 0.25, 5.408], [5.036, 4.672, 10.446], [9.456, 5.36, 5.111], [7.099, 6.445, 19.124], [3.315, 7.041, 8.412], [0.749, 8.652, 11.934], [5.996, 2.274, 11.701], [8.207, 6.273, 7.258], [3.06, 4.377, 6.166], [7.349, 2.369, 6.855], [7.265, 7.801, 17.493], [10.56, 5.214, 22.881], [7.064, 8.021, 22.937], [8.869, 0.02, 18.803], [1.814, 9.172, 22.506], [10.562, 10.464, 22.882], [8.811, 3.922, 22.51], [5.123, 3.226, 18.679], [1.812, 7.703, 21.115], [1.811, 5.178, 20.923], [3.561, 5.215, 22.877], [3.57, 3.475, 14.145], [1.331, 1.198, 17.193], [3.562, 1.339, 21.407], [2.685, 3.909, 17.532], [8.814, 9.172, 22.51], [7.059, 2.772, 22.938], [7.061, 1.336, 21.412], [1.812, 3.923, 22.505], [8.81, 2.451, 21.124], [8.665, 1.419, 17.26], [3.563, 6.589, 21.407], [8.913, 5.108, 18.78], [5.32, 10.428, 20.924], [10.502, 9.129, 18.798], [3.563, 8.025, 22.932], [5.318, 5.179, 20.925], [5.312, 3.922, 22.508], [3.519, 0.932, 19.313], [3.573, 6.164, 19.239], [1.819, 10.5, 18.701], [8.813, 7.702, 21.121], [3.452, 8.934, 19.034], [8.446, 6.304, 13.4], [8.811, 5.175, 20.927], [3.459, 7.607, 17.583], [8.35, 0.272, 15.397], [1.65, 5.03, 18.836], [5.315, 7.703, 21.119], [10.56, 1.336, 21.41], [3.759, 0.629, 15.046], [9.035, 4.144, 15.593], [1.405, 3.429, 15.3], [5.036, 3.327, 16.084], [8.811, 10.426, 20.928], [6.54, 2.259, 17.566], [7.062, 5.213, 22.884], [10.536, 1.087, 19.373], [10.462, 3.938, 18.21], [7.204, 6.671, 15.756], [1.81, 10.428, 20.923], [10.546, 2.419, 16.498], [10.565, 8.024, 22.933], [5.189, 10.063, 18.86], [5.316, 9.172, 22.508], [1.81, 2.451, 21.116], [10.756, 7.854, 17.359], [5.347, 8.35, 17.377], [7.209, 9.228, 18.932], [10.575, 6.36, 19.311], [7.064, 6.586, 21.411], [5.313, 2.453, 21.118], [10.561, 6.587, 21.409], [7.063, 10.462, 22.886], [3.564, 10.465, 22.876], [9.942, 1.236, 15.007], [3.56, 2.775, 22.931], [7.596, 2.532, 11.751], [5.431, 5.049, 18.777], [9.126, 6.506, 17.259], [10.562, 2.774, 22.935], [1.935, 8.908, 17.018], [8.763, 9.19, 16.789], [7.771, 7.996, 10.817], [6.804, 1.546, 15.409], [7.348, 4.164, 18.041], [7.908, 8.031, 12.771], [7.107, 1.261, 19.295], [2.782, 6.087, 14.947], [4.916, 1.828, 14.731], [1.718, 6.422, 17.425], [3.492, 4.495, 15.987], [5.381, 0.677, 17.316], [4.58, 5.764, 16.963], [9.722, 8.516, 12.42], [8.825, 5.878, 15.22]]}, "run_times": ["melt and quench of 2 cells with the learned potential PET-MAD, 64 runs (158 atoms): 1,985 to 5,702 s each on 4 vCPUs (AMD EPYC, Intel Xeon).", "r²SCAN relaxation, 128 runs (158 atoms): 85 to 743 s each on 16 vCPUs (AMD EPYC, Intel Xeon).", "HSE06 single point, 4 runs (158 atoms): 402 to 542 s each on 16 vCPUs (AMD EPYC)."]}